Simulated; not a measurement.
{"formula": "Rb2Pt(CO3)2", "space_group": "C2/m", "property": "refractive index and optical absorption", "method": {"name": "r²SCAN by independent particles, moved to HSE06's gap, without excitons, local fields, phonons or spin–orbit coupling", "program": "dft", "known_error": "In our tests on 54 crystals with direct gaps over 1.2 eV, it missed the refractive index measured below the gap by 3% on average, while Abbe numbers were about a quarter too high, and absorption near the edge was often only half the measured."}, "notes": ["If p, d or f levels of Pt form a band edge, spin–orbit coupling mixes them, which can brighten a weak or forbidden transition, though not one that parity forbids, and can shrink the spread between polarisations.", "If this gap lies between the filled and the empty d levels of Pt, excitations within that shell can absorb light far below it.", "The onsets share the error of HSE06's gap. We have no test on such crystals, and in our tests on nine compounds of Pd, Pt or Ir without moments, none an oxide, fluoride or chloride, HSE06 missed the measured gap by 0.3 eV on average, either way.", "Coordinates of k are in the reciprocal axes of the conventional cell.", "The remaining notes are on the crystal's structure and ground state.", "In our tests on compounds of Rh, Ir, Pd, Pt or Au with oxygen or a halogen, the gap in r²SCAN was typically 30 to 50% narrower than HSE06's, which may itself be too wide."], "caution": "Some of these results are doubtful; see the notes after them.", "structure": {"cell": {"a": 12.024, "b": 5.055, "c": 6.348, "beta": 116.38}, "sites": [["Rb", "4i", 0.1934, 0, 0.7079], ["Pt", "2a", 0, 0, 0], ["C", "4i", 0.4984, 0, 0.7766], ["O", "4i", 0.3899, 0, 0.1761], ["O", "8j", 0.0677, 0.2823, 0.2541]], "relaxed_in": "r²SCAN", "starting_structure": "a calculated one from the Alexandria database"}, "values": {"refractive_index_at_long_wavelengths": 1.69, "electronic_permittivity": 2.85, "refractive_index_at_589_nm": 1.71, "refractive_index_at_589_nm_by_polarisation": {"at 13° from c": 1.62, "at 13° from a": 1.71, "along b": 1.8}, "birefringence_at_long_wavelengths": 0.169, "birefringence_at_589_nm": 0.184, "abbe_number": 42, "onset_of_direct_absorption_at_1_per_μm_eV": 4.73, "onset_above_band_gap_eV": 1.56, "onset_of_direct_absorption_at_10_per_μm_eV": 6.05, "direct_absorption_at_589_nm_per_μm": 0, "efficiency_of_an_ideal_solar_cell_0.5_μm_thick_by_direct_absorption_percent": 0.2}, "ground_state": {"method": "r²SCAN", "program": "dft", "energy_above_hull_meV_per_atom": 21, "magnetic_order": "none"}, "notes_on_the_results": {"notes": ["Every transition is moved up by 1.47 eV, which makes the least direct gap 3.19 eV, as in HSE06. The band gap in HSE06 is 3.17 eV, and without phonons nothing is absorbed between the two.", "The transition across r²SCAN's least direct gap, at the zone-boundary point k = (0.5, 0.5, 0), is forbidden or nearly so: its Kane energy 2|p|²/m is under 0.01 eV. The first transition at that point whose mean Kane energy is 1 eV or more lies 2.86 eV higher.", "Direct absorption that is under 1 per μm, but can still matter in a thick piece, begins at the least direct gap of 3.19 eV.", "Some polarisation reaches 1 per μm at 4.72 eV, and at 5.70 eV all of them do, a spread of 0.99 eV. The first polarisation lies along b and the last at 57° from c, 90° apart. In between, the strongest absorption falls back to 0.70 per μm, at 5.59 eV.", "Up to 10 eV, the mean ε₂, smoothed by 0.1 eV, has 6 peaks, of which the lowest in energy and the most prominent are 0.26 at 4.9 eV, 2.2 at 6.3 eV, 2.4 at 7.7 eV and 2.3 at 8.8 eV.", "Sunlight (AM1.5G) offers 1.2 mA/cm² above the band gap of 3.17 eV, of which a film 500 nm thick on a mirror, with no reflection at its front, absorbs 0.1. With only the radiative loss of a perfect absorber with that gap, a film's efficiency would be 0.2%.", "Spin–orbit coupling, which is left out, widens the least direct gap by 0.05 eV, and may move the onsets by as much."]}, "run_times": {"this_property": ["HSE06 single point with band energies (11 atoms, 60 k-points, bands at 5 k-points): 16 s on 16 vCPUs (Intel Xeon).", "r²SCAN single point with independent-particle optics (11 atoms, 120 k-points, 60-point k-mesh for the optics, 82 bands, k·p interpolation between the k-points): 6.5 min on 4 vCPUs (Intel Xeon).", "r²SCAN single point with independent-particle optics (11 atoms, 120 k-points, 1 k-point for the optics, 22 empty bands): 22 s on 4 vCPUs (Intel Xeon).", "Together these used 32 vCPU-minutes."]}}